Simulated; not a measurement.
{"formula": "K2TlGdI6", "space_group": "C2", "property": "magnetic ordering temperature, exchange couplings and magnons", "method": {"name": "r²SCAN+rVV10 fit to collinear orders' energies, with a classical Monte Carlo", "program": "The DFT code and UppASD 6.0.2", "known_error": "Our tests had too few crystals with such spins to give its error."}, "notes": ["These values belong to the calculated collinear order, which may well not be the real one, and another order would have others.", "The couplings are from the energies of collinear orders, with the relaxed crystal held. 14 runs were made, in cells of up to 40 atoms. The k-meshes have 9 to 12 points.", "The Curie–Weiss temperature is much rougher than an ordering temperature, and can have the wrong sign where couplings compete.", "With the same couplings, quantum spins S would have mean-field and Curie–Weiss temperatures (S + 1)/S times as large as these classical ones.", "The model leaves out the spins' dipolar energy, which matters where they order at a few kelvin.", "The values leave out spin–orbit coupling.", "The remaining notes are on the crystal's structure and ground state.", "Without spin–orbit coupling, the gap in r²SCAN+rVV10 of a halide of Tl or Pb is typically about 10% too narrow.", "With spin–orbit coupling a gap in r²SCAN+rVV10 is usually too narrow, so it needn't be nearer the real one than the gap without.", "r²SCAN+rVV10 can choose the wrong magnetic order, or give one to a crystal that really has none."], "caution": "Some of these results are doubtful; see the notes after them.", "values": {"curie_temperature_K": null}, "structure": {"cell": {"a": 8.471, "b": 14.512, "c": 8.024, "beta": 111.75}, "sites": [["K", "2a", 0, 0, 0], ["K", "2a", 0, 0.3334, 0], ["Tl", "2b", 0, 0.8435, 0.5], ["Gd", "2a", 0, 0.665, 0], ["I", "4c", 0.2112, 0.6651, 0.7604], ["I", "4c", 0.2363, 0.813, 0.2398], ["I", "4c", 0.2326, 0.5185, 0.2441]], "relaxed_in": "r²SCAN+rVV10", "starting_structure": "a calculated one, made by putting other elements into a structure from the Materials Project or the Crystallography Open Database and relaxing it with the learned potential PET-OMat"}, "ground_state": {"method": "r²SCAN+rVV10", "program": "dft", "energy_above_hull_meV_per_atom": 43, "magnetic_order": "ferromagnetic", "kind_of_order_is_decided_in_this_method": false}, "notes_on_the_results": {"notes": ["The fit is too poor for any of the figures below to be given as a value. Such a misfit comes from couplings of more than two spins, from orbitals that are filled differently in different orders, or from longer couplings than could be fitted.", "They are fitted to E = −Σ J e·e over pairs of unit vectors, so a positive J favours parallel spins. There are 4 couplings, out to 9.3 Å, which take in those of longer bonds. Of the couplings, 3 are too small to tell from none, and taken as none. The fit misses the energies by 0.02 meV per spin, where those energies span 0.07 meV per spin. The spins are Gd 7.0 μB, by the orders' net moments.", "The chief couplings in meV, each with the first atom's number of such neighbours: Gd–Gd −0.01 (4 at 8.40 Å).", "All of one atom's couplings add up to: Gd −0.04 meV.", "Cooled in UppASD, the model ends in a spiral or canted state, 0.04 meV per spin below this order. In that state the Gd–Gd pairs at 8.40 Å that are parallel in this order have a mean cosine of −1.00.", "In a classical Monte Carlo (UppASD) the cooled state orders at 0.07 K, against 0.16 K in mean field. That state isn't the collinear order that was calculated. In one direction its order has next to no stiffness, since its layers or chains are hardly coupled or since couplings cancel, and a lone layer or chain of such spins never quite orders. So the Monte Carlo's figure is only an estimate: the temperature at which the order spreads across the finite sample that was simulated, or across one of its layers. Whether and where the real crystal orders would depend on its anisotropy and on quantum fluctuations, which are left out. The Curie–Weiss temperature is −0.16 K for these classical spins.", "The remaining notes are on the crystal's structure and ground state.", "The magnetic order is undecided, since the lowest states are too close to rank with confidence. The spins lie 8.0 Å or more apart and hardly couple, so they would be paramagnetic at all but the lowest temperatures."]}, "run_times": {"this_property": ["r²SCAN+rVV10 single point, 14 runs (spin-polarised): from 13 s (20 atoms, 12 k-points) to 75 s (40 atoms, 9 k-points) on 16 vCPUs, summing to 6.3 min.", "UppASD, classical Heisenberg Monte Carlo temperature scan with the model's ground state (1 spin and 2 couplings per cell, supercells of some thousands of spins): 57 s on 16 vCPUs (AMD EPYC).", "Together these used 1.9 vCPU-hours."]}}